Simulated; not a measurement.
{"formula": "MgCu4ZnIn2", "space_group": "P4/mmm", "property": "relaxed structure and formation energy", "method": {"name": "r²SCAN", "program": "dft", "known_error": "On alloys and other crystals with few anions or none in our tests, it missed measured formation enthalpies by 0.05 eV per atom and volumes by 1.5% on average. Its competing phases and elements may have used any of our builds. Put on one zero, their energies agreed within 0.13 meV per atom in nine of ten, but about one magnetic run in fifty ended in another state."}, "notes": ["A learned potential took the relaxation's first steps, and DFT finished it. No distortion of lower symmetry was looked for, except any that an order of spins or orbitals brings, so the crystal may be unstable against one.", "The hull is built from a list of measured and predicted phases of these elements, in the same method. Most of those were relaxed by a learned potential and then loosely by DFT, which in a few left the potential's cell as it was.", "In our tests the cohesive energies of 22 transition metals missed by 0.4 eV per atom on average, and a compound carries its elements' errors in proportion.", "The states at the Fermi level are averaged over about 0.1 eV.", "A label such as In1 counts that element's sites, in the structure's order.", "Our list of phases has no other structure of this formula, so none was compared."], "structure": {"cell": {"a": 4.385, "c": 6.263}, "sites": [["Mg", "1a", 0, 0, 0], ["Cu", "4i", 0, 0.5, 0.2627], ["Zn", "1d", 0.5, 0.5, 0.5], ["In", "1b", 0, 0, 0.5], ["In", "1c", 0.5, 0.5, 0]], "relaxed_in": "r²SCAN", "before_relaxation": {"source": "a calculated one from the Open Quantum Materials Database", "space_group": "P4/mmm", "cell": {"a": 4.424, "c": 6.303}, "sites": [["Mg", "1a", 0, 0, 0], ["Cu", "4i", 0, 0.5, 0.2589], ["Zn", "1d", 0.5, 0.5, 0.5], ["In", "1b", 0, 0, 0.5], ["In", "1c", 0.5, 0.5, 0]]}}, "values": {"formation_energy_eV_per_atom": -0.037, "energy_above_hull_meV_per_atom": 113, "cohesive_energy_eV_per_atom": 2.98, "band_gap_eV": 0.0, "states_at_fermi_level_per_eV_per_atom": 0.19, "unenhanced_sommerfeld_coefficient_mJ_per_K2_per_mol_of_atoms": 0.44, "density_g_per_cm3": 7.91, "volume_Å3_per_atom": 15.05, "magnetic_order": "none", "dimensions_of_bonding": 3, "is_polar": false, "nearest_neighbours_Å": {"Cu–In": 2.65, "Cu–Zn": 2.65, "Mg–Cu": 2.74}, "neighbours": {"Mg": "8 Cu at 2.74 Å and 6 In (4 at 3.10 and 2 at 3.13 Å)", "Cu": "2 Zn at 2.65 Å, 4 In (2 at 2.65 and 2 at 2.74 Å), 2 Mg at 2.74 Å and 5 Cu (1 at 2.97 and 4 at 3.10 Å)", "Zn": "8 Cu at 2.65 Å and 6 In (4 at 3.10 and 2 at 3.13 Å)", "In1": "8 Cu at 2.65 Å, 4 Zn at 3.10 Å and 2 Mg at 3.13 Å", "In2": "8 Cu at 2.74 Å, 4 Mg at 3.10 Å and 2 Zn at 3.13 Å"}, "lowest_mixture_of_other_formulas": [{"formula": "MgCu3ZnIn", "space_group": "R3m", "share_of_atoms": 0.75, "formation_energy_eV_per_atom": -0.18, "structure_is_from": "our own calculations"}, {"formula": "CuIn", "space_group": "P6/mmm", "share_of_atoms": 0.25, "formation_energy_eV_per_atom": -0.061, "structure_is_from": "Alexandria"}], "energy_above_that_mixture_meV_per_atom": 113}, "notes_on_the_results": {"notes": ["The formation energy is relative to hcp Mg, fcc Cu, hcp Zn and tetragonal In.", "No lower state came from starting with parallel spins."]}, "run_times": {"relaxation_and_ground_state": ["The learned potential PET-MAD, first guess at the structure, which DFT may not use (8 atoms): 11 s on 4 vCPUs (AMD EPYC).", "r²SCAN single point, 5 runs (8 atoms): from 10 s (256 k-points, light settings) to 19 s (720 k-points) on 4 vCPUs (Intel Xeon), summing to 75 s.", "r²SCAN relaxation (8 atoms, 288 k-points, 6 steps): 28 s on 4 vCPUs (Intel Xeon).", "r²SCAN relaxation (8 atoms, 720 k-points, 6 steps): 9 s on 16 vCPUs (AMD EPYC).", "r²SCAN single point with band energies (8 atoms, 392 k-points, bands at 186 k-points): 29 s on 4 vCPUs (Intel Xeon).", "Together these used 12 vCPU-minutes."]}}